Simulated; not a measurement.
{"formula": "Li6Pd2O7", "space_group": "P-1", "property": "relaxed structure and formation energy", "method": {"name": "r²SCAN", "program": "dft", "known_error": "On oxides and halides in our tests, it missed measured formation enthalpies by 0.07 eV per atom and volumes by 1% on average. Its competing phases and elements may have used any of our builds. Put on one zero, their energies agreed within 0.13 meV per atom in nine of ten, but about one magnetic run in fifty ended in another state."}, "notes": ["A learned potential took the relaxation's first steps, and DFT finished it. No distortion of lower symmetry was looked for, except any that an order of spins or orbitals brings, so the crystal may be unstable against one.", "The hull is built from a list of measured and predicted phases of these elements, in the same method. Most of those were relaxed by a learned potential and then loosely by DFT, which in a few left the potential's cell as it was.", "In our tests the cohesive energies of 22 transition metals missed by 0.4 eV per atom on average, and a compound carries its elements' errors in proportion.", "A label such as Li1 counts that element's sites, in the structure's order.", "The formation energy is relative to bcc Li, fcc Pd (ferromagnetic in r²SCAN, unlike the real metal; the moments lower that metal by about 10 meV per Pd atom) and O₂ molecules.", "Our list of phases has no other structure of this formula, so none was compared.", "In our tests on compounds of Rh, Ir, Pd, Pt or Au with oxygen or a halogen, the gap in r²SCAN was typically 30 to 50% narrower than HSE06's, which may itself be too wide."], "values": {"formation_energy_eV_per_atom": -1.504, "energy_above_hull_meV_per_atom": 46, "cohesive_energy_eV_per_atom": 4.01, "band_gap_eV": 1.21, "gap_is_direct": false, "least_direct_gap_eV": 1.34, "density_g_per_cm3": 4.31, "volume_Å3_per_atom": 9.42, "magnetic_order": "none", "dimensions_of_bonding": 3, "is_polar": false, "nearest_neighbours_Å": {"Li–O": 1.91, "Pd–O": 1.98}, "neighbours": {"Li1 and Li3": "5 O at 1.91 to 2.21 Å [LiO₅ square pyramid]", "Li2": "5 O at 1.98 to 2.17 Å [LiO₅ square pyramid]", "Pd": "6 O at 1.98 to 2.06 Å [PdO₆ octahedron, angles 85 to 92°]", "O1": "2 Pd at 2.04 Å and 4 Li (2 at 2.13 and 2 at 2.14 Å)", "O2": "5 Li (2 at 1.91, 1 at 2.04 and 2 at 2.07 Å) and 1 Pd at 1.98 Å", "O3": "4 Li (2 at 1.98, 1 at 2.06 and 1 at 2.17 Å) and 2 Pd at 2.00 and 2.01 Å", "O4": "2 Pd at 2.00 and 2.06 Å and 4 Li at 2.01 to 2.21 Å"}, "shortest_distances_of_other_pairs_Å": {"Li–Li": 2.54, "Li–Pd": 2.8, "Pd–Pd": 2.96}, "lowest_mixture_of_other_formulas": [{"formula": "Li2PdO3", "space_group": "C2/m", "share_of_atoms": 0.8, "formation_energy_eV_per_atom": -1.443, "structure_is_from": "the Materials Project"}, {"formula": "Li2O", "space_group": "Fm-3m", "share_of_atoms": 0.2, "formation_energy_eV_per_atom": -1.982, "structure_is_from": "the Materials Project"}], "energy_above_that_mixture_meV_per_atom": 46}, "structure": {"cell": {"a": 5.081, "b": 5.097, "c": 5.812, "alpha": 72.8, "beta": 88.84, "gamma": 79.54}, "sites": [["Li", "2i", 0.1287, 0.2942, 0.6928], ["Li", "2i", 0.137, 0.2702, 0.169], ["Li", "2i", 0.4227, 0.7234, 0.5564], ["Pd", "2i", 0.3694, 0.7526, 0.0649], ["O", "1a", 0, 0, 0], ["O", "2i", 0.237, 0.5199, 0.3639], ["O", "2i", 0.2745, 0.5096, 0.8759], ["O", "2i", 0.4912, 0.9948, 0.2405]], "relaxed_in": "r²SCAN", "before_relaxation": {"source": "a calculated one from the Open Quantum Materials Database", "space_group": "P-1", "cell": {"a": 5.094, "b": 5.11, "c": 5.826, "alpha": 73.09, "beta": 89.37, "gamma": 79.87}, "sites": [["Li", "2i", 0.1301, 0.2853, 0.6929], ["Li", "2i", 0.1366, 0.2704, 0.1706], ["Li", "2i", 0.4191, 0.7236, 0.5575], ["Pd", "2i", 0.37, 0.7522, 0.0662], ["O", "1a", 0, 0, 0], ["O", "2i", 0.2351, 0.5199, 0.3669], ["O", "2i", 0.2708, 0.5107, 0.873], ["O", "2i", 0.4943, 0.9971, 0.2442]]}}, "notes_on_the_results": {"notes": ["Through their 5 O, Li1 and Li3 each share edges with 5 Li and 3 Pd, and corners with 7 Li (Li–O–Li 97 to 180°) and 2 Pd. Through its 5 O, Li2 shares edges with 4 Li and 4 Pd, and corners with 8 Li (Li–O–Li 97 to 180°) and 1 Pd. Through its 6 O, Pd shares edges with 10 Li and 2 Pd, and corners with 5 Li and 1 Pd (Pd–O–Pd 180°).", "The relaxed crystal is itself among the listed phases, one from OQMD.", "No moments survive from a start with parallel spins.", "The band gap is indirect, from the zone-boundary point k = (0.5, 0, −0.5) to Γ. The least direct gap lies at a point near k = (−0.47, 0.07, 0.17). Here k is in the reciprocal axes of the conventional cell."]}, "run_times": {"relaxation_and_ground_state": ["The learned potential PET-MAD, first guess at the structure, which DFT may not use (15 atoms): 9 s on 4 vCPUs (Intel Xeon).", "r²SCAN single point (15 atoms, 72 k-points, spin-polarised): 23 s on 4 vCPUs (Intel Xeon).", "r²SCAN single point (15 atoms, 288 k-points): 15 s on 16 vCPUs (Intel Xeon).", "r²SCAN relaxation (15 atoms, 72 k-points, 6 steps): 11 s on 16 vCPUs (Intel Xeon).", "r²SCAN single point with band energies (15 atoms, 72 k-points, bands at 196 k-points): 9 s on 16 vCPUs (Intel Xeon).", "r²SCAN single point with band energies, 2 runs (15 atoms, 72 k-points): 9 s (bands at 15 k-points) and 18 s (bands at 51 k-points) on 4 vCPUs (Intel Xeon).", "Together these used 13 vCPU-minutes."]}}